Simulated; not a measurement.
{"formula": "Bi3InSe6", "space_group": "R3m", "property": "lattice thermal conductivity", "of": {"temperature_K": 300}, "method": {"name": "the phonons' Boltzmann equation with three-phonon, four-phonon and isotope scattering, and wave-like tunnelling between branches, on forces from r²SCAN+rVV10", "program": "The DFT code, phono3py 4.13 and FourPhonon 1.3, with our own scripts for the force constants", "known_error": "In our test of r²SCAN+rVV10 near 300 K on 14 crystals of layers or chains, and none of molecules, it was typically a factor of 1.4 from the measured value, and mostly too high."}, "notes": ["The crystal is taken as perfectly ordered, and any mixing of its elements on one kind of site, as in a solid solution, would usually lower the conductivity, and greatly if their masses differ widely.", "The conductivity is a mean over directions, for the perfect lattice as it is at 0 K, whether or not that survives to this temperature.", "The force constants were fitted to the forces in 142 randomly displaced supercells, with Born charges found by perturbation theory with r²SCAN.", "The strongest bonds set the cubic forces' share, which says little of a loosely held atom.", "The carriers' medians are weighted by the heat that each mode carries, and that of the free path needn't be the product of the other two. These medians follow whichever modes still carry the heat, so more scattering can raise them.", "Branches are counted from the lowest at each wavevector.", "The phonons' mesh has 1,089 wavevectors, and a listed mode's share of the heat is that of all its equivalent wavevectors together. The modes nearest Γ also stand for the longer waves that the mesh misses, so their shares, and those of the lowest frequencies, depend on the mesh.", "Tunnelling between branches is in the conductivity, and is left out of the shares of the heat and of the medians.", "The grains' walls are taken to scatter every phonon.", "An element's sites are numbered in the order in which the structure lists them.", "Wavevectors q are in the reciprocal axes of the conventional cell.", "The vibrations are calculated without spin–orbit coupling, which can shift them with such heavy atoms.", "The remaining notes are on the crystal's structure and ground state.", "The ground state's two gaps alone don't show whether spin–orbit coupling has inverted the bands.", "Without spin–orbit coupling, the gap in r²SCAN+rVV10 of a compound of Pb, Bi or Po can be far wider than the real one, as it is in PbTe and Bi₂Te₃.", "With spin–orbit coupling a gap in r²SCAN+rVV10 is usually too narrow, unless the bands are inverted, so it needn't be nearer the real one than the gap without."], "caution": "Some of these results are doubtful; see the notes after them.", "values": {"conductivity_W_per_m_K": 1.0, "conductivity_by_axis_W_per_m_K": {"a": 1.3, "b": 1.3, "c": null}, "isotopically_pure_conductivity_W_per_m_K": 1.0, "conductivity_in_100_nm_grains_W_per_m_K": 0.81, "frequency_below_which_heat_is_carried_in_100_nm_grains_cm-1": {"50%": 31, "90%": 108}, "percent_of_heat_by_the_lowest_three_branches_in_100_nm_grains": 39, "lattice_thermal_diffusivity_mm2_per_s": 0.69, "isochoric_heat_capacity_MJ_per_m3_K": 1.44, "heat_carriers": {"median_free_path_nm": 15, "median_speed_km_per_s": 1.4, "median_lifetime_ps": 9.4, "percent_of_heat_capacity_that_carries_half_the_heat": 1.0}, "frequency_below_which_heat_is_carried_cm-1": {"50%": 28, "90%": 94}, "percent_of_heat_by_frequency_cm-1": {"0 to 20": 27, "20 to 40": 42, "40 to 60": 13, "60 to 80": 6, "80 to 100": 3, "100 to 120": 4, "120 to 140": 1, "over 140": 4}, "percent_of_heat_by_branch": {"1": 21, "2": 8, "3": 15, "4": 5, "5": 21, "6": 7, "7 to 30": 23}, "modes_that_carry_the_most_heat": [{"branch": 3, "at": "q = (0, 0, 1/3)", "equivalent_wavevectors": 2, "frequency_cm-1": 4, "speed_km_per_s": 2.2, "lifetime_ps": 820, "percent_of_heat": 4.2}, {"branch": 5, "at": "q = (0, 1/11, 1/3)", "equivalent_wavevectors": 6, "frequency_cm-1": 27, "speed_km_per_s": 2.7, "lifetime_ps": 20, "percent_of_heat": 3.1}, {"branch": 5, "at": "q = (1/11, 0, 0)", "equivalent_wavevectors": 6, "frequency_cm-1": 27, "speed_km_per_s": 2.6, "lifetime_ps": 18, "percent_of_heat": 2.9}, {"branch": 5, "at": "q = (0, 1/11, 2/3)", "equivalent_wavevectors": 6, "frequency_cm-1": 27, "speed_km_per_s": 2.7, "lifetime_ps": 22, "percent_of_heat": 2.8}, {"branch": 5, "at": "q = (0, 1/11, 1)", "equivalent_wavevectors": 6, "frequency_cm-1": 27, "speed_km_per_s": 2.5, "lifetime_ps": 22, "percent_of_heat": 2.2}, {"branch": 1, "at": "q = (1/11, 0, 1/3)", "equivalent_wavevectors": 6, "frequency_cm-1": 12, "speed_km_per_s": 1.6, "lifetime_ps": 39, "percent_of_heat": 2.1}, {"branch": 1, "at": "q = (1/11, 0, 2/3)", "equivalent_wavevectors": 6, "frequency_cm-1": 12, "speed_km_per_s": 1.4, "lifetime_ps": 57, "percent_of_heat": 2.1}, {"branch": 5, "at": "q = (1/11, 0, 1/3)", "equivalent_wavevectors": 6, "frequency_cm-1": 28, "speed_km_per_s": 2.5, "lifetime_ps": 14, "percent_of_heat": 1.9}], "heat_capacity_weighted_anharmonic_linewidth_percent_of_frequency": 5.4, "cubic_forces_at_classical_thermal_displacements_percent_of_harmonic": 20, "four_phonon_percent_of_heat_carrying_phonons_scattering": 11, "tunnelling_percent_of_conductivity": 17}, "structure": {"cell": {"a": 4.096, "c": 58.049}, "sites": [["Bi", "3a", 0, 0, 0], ["Bi", "3a", 0, 0, 0.1028], ["Bi", "3a", 0, 0, 0.5035], ["In", "3a", 0, 0, 0.6023], ["Se", "3a", 0, 0, 0.1972], ["Se", "3a", 0, 0, 0.2994], ["Se", "3a", 0, 0, 0.4089], ["Se", "3a", 0, 0, 0.6936], ["Se", "3a", 0, 0, 0.803], ["Se", "3a", 0, 0, 0.9136]], "relaxed_in": "r²SCAN+rVV10", "starting_structure": "a calculated one from the Materials Project"}, "ground_state": {"method": "r²SCAN+rVV10", "program": "dft", "energy_above_hull_meV_per_atom": 4, "magnetic_order": "none"}, "notes_on_the_results": {"notes": ["The lowest value by direction isn't settled, since much of it is tunnelling between modes, which this method overestimates across weakly bound layers or chains. So only the highest counts as a value.", "The conductivity would be 12% higher without four-phonon scattering, and 2% lower in the relaxation-time approximation.", "Tunnelling isn't calculated again for the mean values without four-phonon scattering, with one isotope of each element and in grains, but is held at 0.17 W/(m K).", "By the fitted force constants, the lowest optical mode at Γ is 16 cm⁻¹, moving the atoms mostly perpendicular to c, with 56% of its kinetic energy on Bi (24% on Bi1 and 17% on Bi3), 33% on Se and 10% on In; and the lowest mode of the waves that double the cell, at q = (0, 0, 3/2), is 10 cm⁻¹, moving the atoms mostly perpendicular to c, with 65% of its kinetic energy on Bi (30% on Bi2 and 29% on Bi3) and 35% on Se (10% on Se3). Under 40 cm⁻¹ the fit can be off by tens of cm⁻¹, and can hide a weak instability.", "At 300 K its phonons are strongly damped. Heat then also shifts their frequencies, which is left out, and can change the value by a third or more.", "A separate calculation of its harmonic spectrum, by frozen waves, found no imaginary mode at its own wavevectors."]}, "run_times": {"this_property": ["Drawing of randomly displaced supercells: 3 s on 4 vCPUs (AMD EPYC).", "r²SCAN+rVV10 single point, 146 runs: from 10 s (30 atoms, 9 k-points) to 71 s (50 atoms, 24 k-points) on 16 vCPUs (AMD EPYC), summing to 40 min.", "r²SCAN DFPT permittivity and Born charges with their ground state (10 atoms, 169 k-points, further k-points of its own for the field's response): 1.9 min on 16 vCPUs (AMD EPYC).", "phono3py and FourPhonon, phonon Boltzmann transport with three-phonon scattering and randomly sampled four-phonon processes, after a fit of force constants to given forces (10 atoms, 1,089 three-phonon q-points): 5.3 min on 16 vCPUs (Intel Xeon).", "Together these used 12 vCPU-hours."]}}